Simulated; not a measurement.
{"formula": "Ca2Rh3PdAs4", "space_group": "P-4m2", "property": "optical response and colour of a metal", "method": {"name": "r²SCAN", "program": "dft", "known_error": "In our tests on 21 metals, its reflectance near 633 nm missed the measured one by 4 percentage points in the median, but by 19 to 28 in copper, TiN and AuAl₂, and in an earlier test by 38 in VN."}, "notes": ["The spectrum is that of independent particles, without local fields or spin–orbit coupling. The free electrons' damping isn't calculated, but taken as 0.1 eV. The transitions between bands are smeared by 0.1 eV, and their lifetimes, which would smooth peaks and dips, are left out.", "A reflectance is a flat surface's at normal incidence, and the colour is that of its mirror reflection in daylight. They and ε are means over polarisations. The film is free-standing and has that mean ε, and the sunlight is AM1.5G. The sphere is far smaller than the wavelength, and a value for a range is a mean over photon energy.", "The lowest plasmon is taken as the first energy at which ε₁ rises through zero with an ε₂ under 2, or under 5 if that zero is sharp. The strongest peak of energy loss can lie far higher. Over 8 eV ε₁ often grazes zero, so the plasmon can be many eV wide, and another zero could have counted. Its energy hasn't been tested against measurement."], "values": {"unscreened_plasma_energy_of_free_electrons_eV": 4.18, "least_unscreened_plasma_energy_over_polarisations_eV": 2.94, "polarisation_of_plasmon_and_onset": "across c", "lowest_plasmon_eV": 17.16, "interband_onset_eV": null, "reflectance_percent": {"450 nm": 38, "550 nm": 46, "633 nm": 52, "650 nm": 56}, "permittivity_at_633_nm": {"ε1": -4.9, "ε2": 8.7}, "interband_ε2": {"0.5 eV": 66, "0.75 eV": 44, "1 eV": 25, "1.25 eV": 29, "1.5 eV": 18, "2 eV": 8.4, "3 eV": 6.5, "5 eV": 7.2}, "plasmonic_quality_−ε1/ε2_at_633_nm": 0.56, "colour_CIELAB": {"L*": 74, "a*": 0, "b*": 9, "C*": 9}, "sunlight_absorbed_by_an_opaque_piece_percent": 41, "daylight_through_a_10_nm_film_percent": 44, "width_of_hyperbolic_range_eV": 0.0, "absorption_of_a_small_sphere_in_water_um2_per_um3": {"400 to 700 nm": 28, "700 to 1350 nm": 6.4}, "mean_interband_ε2_from_800_to_2500_nm": 35}, "structure": {"cell": {"a": 4.331, "c": 9.736}, "sites": [["Ca", "2g", 0, 0.5, 0.2571], ["Rh", "1a", 0, 0, 0], ["Rh", "2g", 0, 0.5, 0.6165], ["Pd", "1b", 0.5, 0.5, 0], ["As", "1c", 0.5, 0.5, 0.5], ["As", "1d", 0, 0, 0.5], ["As", "2g", 0, 0.5, 0.8653]], "relaxed_in": "r²SCAN", "starting_structure": "a calculated one from the Alexandria database"}, "ground_state": {"method": "r²SCAN", "program": "dft", "energy_above_hull_meV_per_atom": 63, "magnetic_order": "none"}, "notes_on_the_results": {"notes": ["The free electrons' plasma energy is 4.18 eV (4.7 across c and 2.9 along c). The plasmon is given for light polarised across c, where the crystal conducts best. That polarisation's ε₁ first rises through zero at 2.11 eV, but with an ε₂ of 8.3 that is too damped to count as a plasmon. The lowest zero that is sharp, or has little loss, is the plasmon at 17.16 eV.", "For light polarised across c, the ε₂ of the transitions between bands is already over 1 at 0.3 eV, the lowest energy that is looked at, so no onset is given. A clear window, in which it stays under 1 just above the plasmon, is looked for only where the plasmon lies under 5 eV.", "At 633 nm, by axis, ε is −2.2 + 7.2i across c and −10 + 12i along c. Depending on the polarisation, it reflects 45% across c and 67% along c, a contrast of 22 points.", "Between 0.5 and 5 eV, a small sphere of it in water absorbs with its most prominent peak at 3.04 eV, where its cross-section for each volume is 35 μm² per μm³ and ε is −1.5 + 4.8i for the polarisation that absorbs most. By 5 eV that cross-section has risen further, to 46. The sphere's plasmon needs ε₁ near −3.5 and a small ε₂.", "From 2.35 eV to 3.22 eV, ε₁ is negative for one polarisation and positive for another, and that is the widest of several such stretches. But to count as hyperbolic it has to be larger in size than ε₂ in both, and no such range is 0.05 eV wide. Within that stretch it comes nearest at 2.94 eV, where ε is 2.9 + 7.2i across c and −2.2 + 5.3i along c."]}, "run_times": {"this_property": ["r²SCAN single point with independent-particle optics (10 atoms, 294 k-points, 147-point k-mesh for the optics, 162 bands, k·p interpolation between the k-points): 1.9 min on 4 vCPUs (AMD EPYC)."]}}